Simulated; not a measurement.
{"formula": "HgSnF6", "space_group": "R-3", "property": "effective masses", "method": {"name": "r²SCAN without spin–orbit coupling or phonons, as the bare bands' conductivity masses, averaged over each edge's carriers at 300 K", "program": "The DFT code and BoltzTraP2 26.3.1", "known_error": "We have no test on bands as narrow as its holes', whose masses depend strongly on the functional, and whose real carriers often hop as small polarons, while in our tests the electrons' masses of 12 semiconductors were 8% off HSE06's."}, "notes": ["A carrier's mass is the harmonic mean over directions.", "The distance to the next band is the least at one k-point, among the states within 0.1 eV of the edge.", "Spin–orbit coupling on its heavy atoms can change the masses markedly.", "The remaining notes are on the crystal's structure and ground state.", "The gap of a halide in r²SCAN is typically 25 to 35% too narrow, by our tests.", "With spin–orbit coupling a gap in r²SCAN is usually too narrow, so it needn't be nearer the real one than the gap without."], "values": {"electron_mass_mₑ": 0.54, "electron_masses_by_direction_mₑ": {"in the ab plane": 0.57, "along c": 0.49}, "electron_density_of_states_mass_mₑ": 0.53, "effective_density_of_conduction_states_at_300_K_per_cm3": 9.8e+18, "conduction_bottom_at": "Γ", "distance_to_the_next_conduction_band_eV": 4.91, "hole_mass_mₑ": 3.5, "hole_masses_by_direction_mₑ": {"in the ab plane": 4.8, "along c": 2.3}, "hole_density_of_states_mass_mₑ": 14, "effective_density_of_valence_states_at_300_K_per_cm3": 1.3e+21, "valence_top_at": "Γ", "distance_to_the_next_valence_band_eV": 0.0}, "structure": {"cell": {"a": 5.256, "c": 15.248}, "sites": [["Hg", "3a", 0, 0, 0], ["Sn", "3b", 0, 0, 0.5], ["F", "18f", 0.0013, 0.3058, 0.4243]], "relaxed_in": "r²SCAN", "starting_structure": "a calculated one from the Materials Project"}, "ground_state": {"method": "r²SCAN", "program": "dft", "energy_above_hull_meV_per_atom": 0, "magnetic_order": "none"}, "notes_on_the_results": {"notes": ["Two bands meet at the valence top, to within 5 meV."]}, "run_times": {"this_property": ["r²SCAN single point with band energies, 2 runs (8 atoms, 98 k-points): 6 s (bands at 1 k-point) and 7 s (bands at 78 k-points) on 4 vCPUs (AMD EPYC).", "r²SCAN single point with band energies, 4 runs (8 atoms, 98 k-points): from 6 s (bands at 300 k-points) to 8 s (bands at 320 k-points) on 16 vCPUs (AMD EPYC), summing to 26 s.", "BoltzTraP2, band interpolation and Boltzmann transport (8 atoms, 3 bands, 616 irreducible k-points): 7 s on 4 vCPUs (Intel Xeon).", "Together these used 8.3 vCPU-minutes."]}}